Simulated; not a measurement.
{"formula": "Y2Pd9In", "space_group": "P4/mmm", "property": "plasma frequency and Fermi velocity", "method": {"name": "r²SCAN", "program": "The DFT code and BoltzTraP2 26.3.1", "known_error": "In our tests on 28 metals, its plasma frequencies missed the measured ones by 13% in the median and were mostly too high, most of all in the magnets Fe and FeSn, at 1.7 and 2.6 times the measured."}, "notes": ["BoltzTraP2 interpolated the bands from 12342 irreducible k-points. The sums over the Fermi surface are at 300 K, without spin–orbit coupling. The plasma frequency is Drude's, unscreened. All electrons are taken to have one mean free path λ, which isn't calculated. Correlations that make electrons heavier are left out."], "structure": {"cell": {"a": 4.077, "c": 12.122}, "sites": [["Y", "2g", 0, 0, 0.3292], ["Pd", "1c", 0.5, 0.5, 0], ["Pd", "2e", 0, 0.5, 0.5], ["Pd", "2h", 0.5, 0.5, 0.3313], ["Pd", "4i", 0, 0.5, 0.1603], ["In", "1a", 0, 0, 0]], "relaxed_in": "r²SCAN", "starting_structure": "a calculated one from the Alexandria database"}, "values": {"plasma_frequency_eV": 3.38, "rms_fermi_velocity_1e5_m_per_s": 3.86, "resistivity_times_mean_free_path_1e-16_ohm_m2": 20.8, "lowest_plasma_frequency_eV": 2.33, "highest_plasma_frequency_eV": 3.79, "resistivity_times_mean_free_path_along_best_axis_1e-16_ohm_m2": 17.4, "resistivity_times_mean_free_path_along_worst_axis_1e-16_ohm_m2": 34.0}, "ground_state": {"method": "r²SCAN", "program": "dft", "energy_above_hull_meV_per_atom": 9, "magnetic_order": "none"}, "notes_on_the_results": {"notes": ["The plasma frequency is 3.79 eV in the ab plane and 2.33 along c, with a root mean square of 3.38. On their own k-mesh, these sums have 0.49 states per eV and atom at the Fermi level.", "The resistivity times λ is 17.4 × 10⁻¹⁶ Ω m² in the ab plane and 34.0 along c, with a harmonic mean of 20.8."]}, "run_times": {"this_property": ["r²SCAN single point with band energies (12 atoms, 256 k-points, bands at 50 k-points): 28 s on 4 vCPUs (Intel Xeon).", "r²SCAN single point with band energies, 33 runs (12 atoms, 256 k-points): from 8 s (bands at 270 k-points) to 57 s (bands at 823 k-points) on 16 vCPUs, summing to 18 min.", "BoltzTraP2, band interpolation and Boltzmann transport, 5 runs (12 atoms): from 6 s (9 bands, 112 irreducible k-points) to 28 s (9 bands, 1,683 irreducible k-points) on 4 vCPUs (Intel Xeon), summing to 58 s.", "BoltzTraP2, band interpolation and Boltzmann transport, 2 runs (12 atoms, 9 bands): 1.7 min (4,416 irreducible k-points) and 13 min (12,342 irreducible k-points) on 32 vCPUs (AMD EPYC).", "Together these used 13 vCPU-hours."]}}